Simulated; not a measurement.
{"formula": "V4Mn5Ru", "space_group": "P4/mmm", "property": "plasma frequency and Fermi velocity", "method": {"name": "r²SCAN", "program": "The DFT code and BoltzTraP2 26.3.1", "known_error": "In our tests on 28 metals, its plasma frequencies missed the measured ones by 13% in the median and were mostly too high, most of all in the magnets Fe and FeSn, at 1.7 and 2.6 times the measured."}, "notes": ["BoltzTraP2 interpolated the bands from 952 irreducible k-points. The sums over the Fermi surface are at 300 K, without spin–orbit coupling. The plasma frequency is Drude's, unscreened. All electrons are taken to have one mean free path λ, which isn't calculated. Correlations that make electrons heavier are left out.", "These are the figures of the magnetic order that is given, and can change much with that order.", "The remaining notes are on the crystal's structure and ground state.", "r²SCAN can give a metal moments that are too large, or that the real one lacks, and can choose the wrong order.", "r²SCAN's large moments on V or Mn made several metals' volumes over 5% too large in our tests."], "structure": {"cell": {"a": 2.992, "c": 14.934}, "sites": [["V", "2g", 0, 0, 0.0995], ["V", "2g", 0, 0, 0.2988], ["Mn", "1c", 0.5, 0.5, 0], ["Mn", "2h", 0.5, 0.5, 0.1996], ["Mn", "2h", 0.5, 0.5, 0.3988], ["Ru", "1b", 0, 0, 0.5]], "relaxed_in": "r²SCAN", "starting_structure": "a calculated one from the Alexandria database"}, "values": {"plasma_frequency_eV": 3.5, "rms_fermi_velocity_1e5_m_per_s": 3.01, "resistivity_times_mean_free_path_1e-16_ohm_m2": 14.5, "lowest_plasma_frequency_eV": 2.87, "highest_plasma_frequency_eV": 3.78, "resistivity_times_mean_free_path_along_best_axis_1e-16_ohm_m2": 12.6, "resistivity_times_mean_free_path_along_worst_axis_1e-16_ohm_m2": 21.0, "spin_polarisation_of_current_percent": 30}, "ground_state": {"method": "r²SCAN", "program": "dft", "energy_above_hull_meV_per_atom": 38, "magnetic_order": "ferrimagnetic"}, "notes_on_the_results": {"notes": ["The plasma frequency is 3.78 eV in the ab plane and 2.87 along c, with a root mean square of 3.50.", "The resistivity times λ is 12.6 × 10⁻¹⁶ Ω m² in the ab plane and 21.0 along c, with a harmonic mean of 14.5.", "The mean plasma frequency is 2.82 eV for the majority spin and 2.08 eV for the minority spin, which add in squares. In these sums the two spins have 0.34 and 0.36 states per eV and atom, with root-mean-square velocities of 3.48 and 2.48 × 10⁵ m/s. With one relaxation time, the current's spin polarisation is 30%, in favour of the majority spin."]}, "run_times": {"this_property": ["r²SCAN single point with band energies, 8 runs (10 atoms, 676 k-points, spin-polarised): from 14 s (bands at 70 k-points) to 38 s (bands at 320 k-points) on 16 vCPUs, summing to 3.8 min.", "BoltzTraP2, band interpolation and Boltzmann transport, 4 runs (10 atoms, 21 bands): from 6 s (70 irreducible k-points) to 14 s (952 irreducible k-points) on 4 vCPUs (Intel Xeon), summing to 34 s.", "Together these used 62 vCPU-minutes."]}}